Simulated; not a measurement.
{"fragment": "CCCHCC", "formula": "C5H", "face": "θ-CuAl₂(101)", "about": "Part of a network of reactions for the thermal atomic layer deposition of CuAl2 on itself. The slab was cut from the crystal at rev-vdW-DF2's lattice (a = 6.044, c = 4.870 Å), and is 6.3 Å thick, with its lowest 42% of atoms held and Al and Cu outermost. In rev-vdW-DF2 its surface energy is 20% above that of the lowest face that was tried, (001), at chemical potentials midway between those of the film's equilibria with its two neighbouring solids. In rev-vdW-DF2's tests of this slab with Cl, CO and an adatom, a finer k-mesh than the energies' moved an energy of adsorption by up to 0.03 eV (2.5%), a wider cell (where the site was the same) by 0.01 eV (1.1%), and more held layers by 0.11 eV (10.4%), where the percentages are of those energies' mean size. By rev-vdW-DF2's static energies this ending would take up more Al even at the film's Al-poor limit, so a lone fragment here binds to a face that would probably be partly covered. The film is taken to be this form of the crystal, though it may grow in another, or be amorphous.", "method": "Plane-wave PAW DFT. rev-vdW-DF2 made the structures and vibrations, from starts that learned potentials proposed, and r²SCAN+rVV10, optB88-vdW and RPBE are single points on those structures. optB88-vdW is close kin to rev-vdW-DF2, so their agreement shows little, and RPBE has no dispersion, so it binds large fragments too weakly. A star marks what is adsorbed. Each fragment is alone in its cell on a clean face, where a film that grows is crowded and rough. Energies are electronic, with no zero-point energy unless they say so. The slab is Al48Cu24, with its lowest 30 atoms held, in a cell of 1.41 nm² by 22.5 Å, with a dipole correction. Its k-mesh is 2×2 shifted for structures and 3×3 shifted for energies, which are extrapolated from a Gaussian smearing of 0.2 eV. Each energy had a search for lower electronic states. rev-vdW-DF2's also tested for a magnet, and the other methods have spin only where it found one. Free molecules and solids were relaxed in rev-vdW-DF2 too, in cells and meshes of their own, and each method has one cutoff for them and the slab. Atoms count as bonded within 1.22 times the sum of their covalent radii plus 0.1 Å, and hollows of different stacking aren't told apart. Wavenumbers are with the slab held still, so by the reduced mass the stretch of a bond to one of its atoms is too low, by up to about half where that atom is much the lighter.", "search": "The learned potential PET-MAD relaxed 112 starts, which were made by docking it at random sites. It then tried 96 changes to the lowest. Another learned potential relaxed 144 more starts. DFT relaxed 5 of the proposed structures.", "known_errors": ["Against 9 binding energies of H, O and small molecules on Ru, Rh and Ir, derived from measurements, the mean absolute error was 0.33 eV (29% of the mean size) in rev-vdW-DF2, 0.49 (43%) in r²SCAN+rVV10, 0.33 (29%) in optB88-vdW and 0.29 (25%) in RPBE. In rev-vdW-DF2, all of them were too strong. RPBE's error is mostly that of NH₃ and two alkanes, which it binds too weakly or not at all. In rev-vdW-DF2, 7 differences between them of over 0.2 eV (0.61 on average) were 25% off, and 100% had the right sign. So rev-vdW-DF2 missed our pass mark (0.2 eV and 25%, with differences under 50% off and 85% right in sign). Trends between faces are barely tested. No measured case had a halogen, a precursor or a large ligand, or was on Mo or a compound.", "A random 75 early fragments were searched again, about three times as hard and from another seed. In rev-vdW-DF2 that found a state over 0.1 eV lower (3% of a mean formation energy) in 6 of them, by at most 0.8 eV. The larger ones among them had had about 50 to 65 starts on PET-MAD, where later ones have 112."], "first_starts_that_became_something_else_on_PET-MAD": {"cyclo[CCCCCH]*": 2}, "formation_energy_eV": {"reaction": "5 CH4(g) → CCCHCC* + 9.5 H2(g)", "rev-vdW-DF2": 8.49, "r²SCAN+rVV10": 9.31, "optB88-vdW": 8.35, "RPBE": 10.0, "range": "1.65 eV, 18% of their mean size (0.96 eV without RPBE)", "signs": "agree"}, "in_rev-vdW-DF2": {"bonded": "C to 2 Al and 1 Cu; C to 1 Al and 1 Cu; C to 3 Al", "bonds_to_the_slab_Å": {"C1–Cu(s)": [1.95], "C1–Al(s)": [2.15, 2.43], "C5–Al(s)": [2.02], "C5–Cu(s)": [2.28], "C6–Al(s)": [1.98, 2.01, 2.05]}, "own_bonds_Å": {"C1–C2": 1.27, "C2–C3": 1.4, "C3–H4": 1.09, "C3–C5": 1.42, "C5–C6": 1.44}, "bader_charge_e": -3.5, "bader_charges_e": {"C1": -0.75, "C2": -0.34, "C3": -0.01, "H4": 0.07, "C5": -0.65, "C6": -1.82}, "work_function_eV": {"clean": 4.6, "with_it": 4.48}, "d_band_centre_of_the_bonded_atoms_when_clean_eV": -3.3, "largest_move_of_a_slab_atom_Å": 0.64, "wavenumbers_cm-1": "94 194 261 296 331 347 388 434 542 576 732 747 980 1032 1227 1298 1844 3092", "poses_and_their_eV_above_it_on_the_structures_mesh": [["C to 2 Al and 1 Cu; C to 1 Al and 1 Cu; C to 3 Al", 0.0], ["C to 2 Al and 1 Cu (×2); C to 1 Cu", 0.23], ["C to 1 Al and 1 Cu; C to 2 Al and 1 Cu", 0.27]], "structure_Å": "C1 0.00 0.00 1.07; C2 0.64 0.93 1.63; C3 1.26 2.19 1.75; H4 1.99 2.42 2.53; C5 0.78 3.17 0.85; C6 -0.32 2.90 -0.04; Al(s) 1.61 0.08 -0.75; Cu(s) -0.45 -1.40 -0.21; Al(s) -1.40 1.20 -0.05; Cu(s) 2.65 2.45 -0.25; Al(s) 1.36 4.93 0.05; Al(s) 0.54 2.53 -1.87; Al(s) -1.62 4.32 -0.53"}, "run_times": ["a search for a fragment's poses with the learned potential PET-MAD (78 atoms): 479 s on 16 vCPUs (AMD EPYC).", "relaxations with a learned potential, and not DFT (78 atoms): 13 s on one shared H100.", "rev-vdW-DF2 relaxation of a slab, 6 runs (72 to 78 atoms): 53 to 199 s each on 16 vCPUs (AMD EPYC, Intel Xeon).", "rev-vdW-DF2 single point on a slab, with a search for lower electronic states, 3 runs (72 to 78 atoms): 18 to 276 s each on 16 vCPUs (AMD EPYC, Intel Xeon).", "r²SCAN+rVV10 single point on a slab, with a search for lower electronic states, 2 runs (72 to 78 atoms): 126 to 152 s each on 16 vCPUs (AMD EPYC, Intel Xeon).", "optB88-vdW single point on a slab, with a search for lower electronic states, 2 runs (72 to 78 atoms): 28 to 35 s each on 16 vCPUs (AMD EPYC).", "RPBE single point on a slab, with a search for lower electronic states, 2 runs (72 to 78 atoms): 21 to 42 s each on 16 vCPUs (AMD EPYC, Intel Xeon).", "rev-vdW-DF2 force constants of an adsorbate by finite differences in the DFT code (78 atoms): 866 s on 16 vCPUs (Intel Xeon)."]}